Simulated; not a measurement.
{"formula": "SrCaZn2Si2", "space_group": "P-3m1", "property": "band gap", "method": {"name": "HSE06, without phonons or spin–orbit coupling", "program": "dft", "known_error": "In our tests HSE06 closed several narrow gaps, of up to 0.3 eV, and an optical one of 0.75 eV. A zero can also be false where the real crystal has a lower symmetry."}, "values": {"band_gap_eV": 0.0}, "structure": {"cell": {"a": 4.235, "c": 8.647}, "sites": [["Sr", "1a", 0, 0, 0], ["Ca", "1b", 0, 0, 0.5], ["Zn", "2d", "1/3", "2/3", 0.2663], ["Si", "2d", "1/3", "2/3", 0.7383]], "relaxed_in": "r²SCAN", "starting_structure": "a calculated one from the Open Quantum Materials Database"}, "ground_state": {"method": "r²SCAN", "program": "dft", "energy_above_hull_meV_per_atom": 0, "band_gap_eV": 0.0, "magnetic_order": "none"}, "notes_on_the_results": {"notes": ["The valence and conduction bands overlap, by at least 0.29 eV."]}, "run_times": {"this_property": ["HSE06 single point with band energies (6 atoms, 196 k-points, bands at 4 k-points): 55 s on 16 vCPUs (AMD EPYC)."]}}